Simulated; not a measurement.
{"material": "SnS on BiI₃", "family": "stacked monolayers of unlike semiconductors", "design": {"first": "BiI3", "second": "SnS"}, "what": "The band offsets of one monolayer on another. The barrier for an electron is the second sheet's conduction edge less the first's, and for a hole the first's valence edge less the second's. Where a sheet's two faces are of different elements, the one named last faces the other sheet. A polar sheet's free structure may be given either way up. No sheet's stability was tested. Structures are Cartesian, in Å.", "method": "The programs are VASP 6.6.1 (our patched build r9) and our DFT code, both without spin polarisation. Each free sheet is relaxed in r²SCAN+rVV10 in VASP, within its structure type, after a rough relaxation in PBEsol. Its band edges against the vacuum are from HSE06 in VASP, plus a shift by spin–orbit coupling. Its r²SCAN edges, which are given for comparison, are also VASP's, without the coupling. For BiI₃, the spin–orbit shift is the difference between HSE06's bands with and without the coupling, in our DFT code. For SnS, the spin–orbit shift is from r²SCAN in VASP. A slightly strained common cell gives the spacing, the binding and the dipole that joining makes, which is added to the offsets. The stack is relaxed in r²SCAN+rVV10 in VASP, with no dipole correction, and then in our DFT code, with a dipole correction, to forces of 0.03 eV/Å. Its binding and dipole are from single points in r²SCAN+rVV10 in our DFT code, with a dipole correction and without spin–orbit coupling. The common cell stands for a twisted or incommensurate stack, on which the spacing and binding depend. The sheets' mixing of states and screening of each other are left out, as are excitons, and an alloy is one ordered cell. The check against measurements used only VASP, with spin–orbit shifts from r²SCAN, so the steps in our DFT code are untested against measurement.", "check_against_measurements": {"summary": "No barrier for electrons was scored against a measurement in this family. Five between dichalcogenides of Mo, W or Pt were missed by 0.07 eV on average (Baranowski 2017, Li 2021, Catanzaro 2023, Zhao 2024, Zhang 2025). The one that was found for another sheet, from MoS₂ into BN, is converted from two measurements for holes that disagree (Xing 2020, Huberich 2026), and the calculation is 1.3 eV under their mean. The barrier for holes failed its check, mostly through doubtful measurements that it missed by up to 2.8 eV, as from WSe₂ into SnS₂ (Zribi 2019). It was 0.4 to 0.5 eV too small into BN from three dichalcogenides (Ulstrup 2019, Sushko 2020, Magorrian 2022), and 0.4 too large from MoSe₂ into PbI₂ (Xiao 2020). From WS₂ into GaS it is 0.97 eV, against 0.58 for stoichiometric GaS and 0.92 for a sulphur-poor film (Lu 2021). The least change below is a guess from those misses. No binding energy was checked.", "properties": {"barrier for electrons": {"bar": "unchecked", "least_change_taken_as_resolved": "0.6 eV"}}, "failed": {"barrier for holes": "an error in a change of 1.12 eV, against a bar of 0.35 and 1.07 for predicting no change, mostly through three doubtful measurements among nine"}}, "caution": "Some of these results are doubtful; see the notes after them.", "first": {"name": "BiI3", "formula": "BiI3", "structure_type": "a honeycomb of octahedra, like BiI₃", "edges_against_the_facing_vacuum_eV": {"r2SCAN": {"valence": -6.757, "conduction": -3.831}, "HSE06": {"valence": -7.041, "conduction": -3.775}, "HSE06_with_spin_orbit_shift": {"valence": -6.775, "conduction": -4.74}}, "edges_in_this_cell's_zone": ["0.28 Å⁻¹ from Γ", "Γ"], "gap_eV": 2.035, "least_direct_gap_eV": 2.181, "vacuum_rise_from_far_to_facing_side_eV": -0.0, "before_relaxing": {"symbols": ["I", "I", "I", "Bi", "I", "I", "Bi", "I"], "cell": [[7.455266, 0.0, 0.0], [-3.727633, 6.45645, 0.0], [0.0, 0.0, 17.396724]], "positions": [[1.242544, 2.15215, 7.0], [2.485089, 0.0, 10.396724], [4.970178, -0.0, 7.0], [0.0, 4.3043, 8.698362], [2.485089, 4.3043, 10.396724], [-2.485089, 4.3043, 7.0], [3.727633, 2.15215, 8.698362], [-1.242544, 2.15215, 10.396724]]}, "relaxed": {"symbols": ["I", "I", "I", "Bi", "I", "I", "Bi", "I"], "cell": [[7.569155, 0.0, 0.0], [-3.784578, 6.555081, 0.0], [0.0, 0.0, 17.616638]], "positions": [[1.27976, 2.216609, 7.0], [2.559519, 0.0, 10.616638], [5.009636, 0.0, 7.0], [0.0, 4.370054, 8.808319], [2.504818, 4.338472, 10.616638], [-2.504818, 4.338472, 7.0], [3.784578, 2.185027, 8.808319], [-1.27976, 2.216609, 10.616638]]}}, "second": {"name": "SnS", "formula": "SnS", "structure_type": "puckered, like black phosphorus", "edges_against_the_facing_vacuum_eV": {"r2SCAN": {"valence": -4.925, "conduction": -3.03}, "HSE06": {"valence": -5.128, "conduction": -2.912}, "HSE06_with_spin_orbit_shift": {"valence": -5.123, "conduction": -2.997}}, "edges_in_this_cell's_zone": ["0.56 Å⁻¹ from Γ", "0.66 Å⁻¹ from Γ"], "gap_eV": 2.126, "least_direct_gap_eV": 2.324, "vacuum_rise_from_far_to_facing_side_eV": -0.0, "before_relaxing": {"symbols": ["Sn", "S", "Sn", "S"], "cell": [[4.026, 0.0, 0.0], [0.0, 4.4408, 0.0], [0.0, 0.0, 16.5864]], "positions": [[0.0, 0.177632, 9.5864], [2.013, 2.042768, 9.5864], [2.013, 2.398032, 7.0], [0.0, -0.177632, 7.0]]}, "relaxed": {"symbols": ["Sn", "S", "Sn", "S"], "cell": [[3.966142, 0.0, 0.0], [0.0, 4.347258, 0.0], [0.0, 0.0, 16.953471]], "positions": [[0.0, 0.215361, 9.953471], [1.983071, 1.958268, 9.53263], [1.983071, 2.38899, 7.0], [0.0, 4.131897, 7.420841]]}}, "alignment": "type II, with electrons in BiI₃ and holes in SnS, 0.39 eV apart", "barriers_from_first_into_second_eV": {"electron": 1.736, "hole": -1.645}, "stack": {"principal_strains": [[0.0095, -0.0167], [0.0176, -0.0093]], "spacing_A": 3.424, "rigid_binding_meV_per_A2": 13.78, "rise_of_second_sheet_by_the_dipole_eV": -0.006, "before_relaxing": {"symbols": ["I", "I", "I", "Bi", "I", "I", "Bi", "I", "I", "I", "I", "Bi", "I", "I", "Bi", "I", "I", "I", "I", "Bi", "I", "I", "Bi", "I", "I", "I", "I", "Bi", "I", "I", "Bi", "I", "I", "I", "I", "Bi", "I", "I", "Bi", "I", "I", "I", "I", "Bi", "I", "I", "Bi", "I", "Sn", "S", "Sn", "S", "Sn", "S", "Sn", "S", "Sn", "S", "Sn", "S", "Sn", "S", "Sn", "S", "Sn", "S", "Sn", "S", "Sn", "S", "Sn", "S", "Sn", "S", "Sn", "S", "Sn", "S", "Sn", "S", "Sn", "S", "Sn", "S", "Sn", "S", "Sn", "S", "Sn", "S", "Sn", "S", "Sn", "S", "Sn", "S", "Sn", "S", "Sn", "S", "Sn", "S", "Sn", "S", "Sn", "S", "Sn", "S", "Sn", "S", "Sn", "S", "Sn", "S", "Sn", "S"], "cell": [[12.89084, 0.0, 0.0], [0.004326, 22.923965, 0.0], [0.0, 0.0, 24.584109]], "positions": [[6.448537, 16.519382, 7.0], [4.269255, 17.811343, 10.616638], [2.182655, 16.574605, 7.0], [8.596777, 15.282643, 8.808319], [6.44807, 14.045905, 10.616638], [10.714441, 16.574605, 7.0], [4.29983, 15.282643, 8.808319], [8.628309, 17.811343, 10.616638], [0.002396, 12.698721, 7.0], [10.713954, 13.990682, 10.616638], [8.627354, 12.753944, 7.0], [2.150636, 11.461983, 8.808319], [0.001929, 10.225244, 10.616638], [4.2683, 12.753944, 7.0], [10.74453, 11.461982, 8.808319], [2.182167, 13.990682, 10.616638], [6.447095, 8.87806, 7.0], [4.267813, 10.170022, 10.616638], [2.181213, 8.933283, 7.0], [8.595335, 7.641322, 8.808319], [6.446628, 6.404583, 10.616638], [10.712999, 8.933283, 7.0], [4.298388, 7.641321, 8.808319], [8.626867, 10.170021, 10.616638], [0.000954, 5.057399, 7.0], [10.712512, 6.349361, 10.616638], [8.625912, 5.112622, 7.0], [2.149194, 3.820661, 8.808319], [0.000487, 2.583922, 10.616638], [4.266858, 5.112622, 7.0], [10.743087, 3.820661, 8.808319], [2.180725, 6.349361, 10.616638], [6.445653, 1.236738, 7.0], [4.266371, 2.5287, 10.616638], [2.179771, 1.291961, 7.0], [8.593893, -0.0, 8.808319], [6.449513, 21.687227, 10.616638], [10.711557, 1.291961, 7.0], [4.296946, -0.0, 8.808319], [8.625425, 2.5287, 10.616638], [0.003838, 20.340043, 7.0], [10.715396, 21.632004, 10.616638], [8.628796, 20.395266, 7.0], [2.152078, 19.103304, 8.808319], [0.003371, 17.866566, 10.616638], [4.269742, 20.395266, 7.0], [10.745972, 19.103304, 8.808319], [2.18361, 21.632004, 10.616638], [12.369169, 9.408873, 14.630638], [9.865254, 8.461219, 15.051479], [9.714918, 8.060404, 17.584109], [11.002172, 5.764282, 17.163268], [10.851836, 5.363467, 14.630638], [8.347921, 4.415813, 15.051479], [8.197585, 4.014998, 17.584109], [9.484839, 1.718876, 17.163268], [9.334503, 1.318061, 14.630638], [6.830588, 0.370407, 15.051479], [6.684578, 22.893558, 17.584109], [7.971832, 20.597436, 17.163268], [11.612666, 18.848152, 14.630638], [9.108751, 17.900499, 15.051479], [8.958415, 17.499684, 17.584109], [10.245669, 15.203562, 17.163268], [10.095333, 14.802747, 14.630638], [7.591418, 13.855093, 15.051479], [7.441082, 13.454278, 17.584109], [8.728336, 11.158156, 17.163268], [8.578, 10.757341, 14.630638], [6.074085, 9.809687, 15.051479], [5.923749, 9.408873, 17.584109], [7.211003, 7.11275, 17.163268], [7.060667, 6.711935, 14.630638], [4.556752, 5.764282, 15.051479], [4.406416, 5.363467, 17.584109], [5.69367, 3.067344, 17.163268], [5.543334, 2.66653, 14.630638], [3.039419, 1.718876, 15.051479], [2.889083, 1.318061, 17.584109], [4.180663, 21.945904, 17.163268], [7.821497, 20.196621, 14.630638], [5.317581, 19.248967, 15.051479], [5.167246, 18.848152, 17.584109], [6.4545, 16.55203, 17.163268], [6.304164, 16.151215, 14.630638], [3.800248, 15.203562, 15.051479], [3.649913, 14.802747, 17.584109], [4.937167, 12.506624, 17.163268], [4.786831, 12.10581, 14.630638], [2.282916, 11.158156, 15.051479], [2.13258, 10.757341, 17.584109], [3.419834, 8.461219, 17.163268], [3.269498, 8.060404, 14.630638], [0.765583, 7.11275, 15.051479], [0.615247, 6.711935, 17.584109], [1.902501, 4.415813, 17.163268], [1.752165, 4.014998, 14.630638], [12.13909, 3.067344, 15.051479], [11.988754, 2.66653, 17.584109], [0.385168, 0.370407, 17.163268], [13.129999, 22.893558, 14.630638], [10.626083, 21.945904, 15.051479], [10.475748, 21.54509, 17.584109], [11.763002, 19.248967, 17.163268], [4.030327, 21.54509, 14.630638], [1.526412, 20.597436, 15.051479], [1.376076, 20.196621, 17.584109], [2.66333, 17.900499, 17.163268], [2.512995, 17.499684, 14.630638], [12.89992, 16.55203, 15.051479], [12.749584, 16.151215, 17.584109], [1.145997, 13.855093, 17.163268], [0.995662, 13.454278, 14.630638], [11.382587, 12.506624, 15.051479], [11.232251, 12.10581, 17.584109], [12.519505, 9.809687, 17.163268]]}, "relaxed": {"symbols": ["I", "I", "I", "Bi", "I", "I", "Bi", "I", "I", "I", "I", "Bi", "I", "I", "Bi", "I", "I", "I", "I", "Bi", "I", "I", "Bi", "I", "I", "I", "I", "Bi", "I", "I", "Bi", "I", "I", "I", "I", "Bi", "I", "I", "Bi", "I", "I", "I", "I", "Bi", "I", "I", "Bi", "I", "Sn", "S", "Sn", "S", "Sn", "S", "Sn", "S", "Sn", "S", "Sn", "S", "Sn", "S", "Sn", "S", "Sn", "S", "Sn", "S", "Sn", "S", "Sn", "S", "Sn", "S", "Sn", "S", "Sn", "S", "Sn", "S", "Sn", "S", "Sn", "S", "Sn", "S", "Sn", "S", "Sn", "S", "Sn", "S", "Sn", "S", "Sn", "S", "Sn", "S", "Sn", "S", "Sn", "S", "Sn", "S", "Sn", "S", "Sn", "S", "Sn", "S", "Sn", "S", "Sn", "S", "Sn", "S"], "cell": [[12.89084, 0.0, 0.0], [0.004326, 22.923965, 0.0], [0.0, 0.0, 24.156586]], "positions": [[6.445857, 16.653762, 7.098298], [4.338766, 17.839928, 10.701815], [2.119589, 16.728206, 7.086317], [8.52409, 15.344345, 8.934462], [6.347287, 14.042462, 10.701184], [10.688472, 16.725191, 7.224103], [4.239641, 15.350369, 8.852154], [8.590266, 17.721048, 10.92203], [12.736241, 12.83504, 6.981078], [10.619598, 13.873876, 10.690707], [8.478857, 12.924164, 7.001444], [2.034809, 11.580121, 8.765665], [12.778142, 10.350587, 10.594496], [4.190817, 12.904234, 6.973858], [10.590175, 11.50622, 8.737979], [2.120063, 14.059979, 10.645455], [6.148335, 8.896875, 6.900544], [4.11947, 10.238134, 10.601025], [1.909362, 9.088102, 6.966503], [8.35668, 7.712141, 8.711633], [6.174749, 6.50054, 10.577626], [10.500082, 8.983589, 6.912886], [4.014112, 7.716796, 8.794946], [8.384548, 10.203191, 10.500569], [12.634801, 5.110184, 7.121518], [10.407762, 6.509999, 10.66591], [8.37653, 5.106414, 7.02535], [1.897255, 3.901607, 8.974865], [12.620939, 2.763907, 10.864173], [3.982868, 5.158813, 7.07112], [10.46572, 3.924079, 8.955413], [1.933901, 6.459597, 10.720713], [6.304947, 1.271618, 7.250483], [4.025697, 2.644446, 10.814779], [1.952147, 1.34907, 7.229228], [8.447685, 0.068957, 9.123844], [6.253397, 21.827332, 10.94219], [10.570062, 1.33789, 7.275771], [4.101945, 0.094404, 9.055074], [8.31793, 2.678461, 10.795977], [12.776602, 20.427404, 7.27823], [10.556355, 21.654061, 10.978427], [8.47898, 20.455281, 7.362562], [2.11011, 19.14918, 9.00144], [12.887793, 17.810898, 10.804781], [4.182886, 20.550114, 7.205984], [10.652332, 19.161504, 9.118509], [2.003383, 21.631702, 10.853885], [12.472636, 9.32929, 14.151034], [9.985559, 8.384353, 14.479525], [9.82983, 8.034223, 17.027055], [11.158391, 5.719187, 16.709965], [11.012895, 5.271687, 14.189125], [8.521081, 4.316525, 14.538856], [8.331683, 3.992911, 17.086236], [9.644461, 1.673554, 16.78948], [9.488094, 1.256816, 14.258465], [6.99927, 0.288185, 14.612485], [6.790743, 22.848751, 17.146822], [8.092243, 20.533745, 16.761899], [11.662151, 18.861023, 14.266505], [9.211715, 17.847017, 14.652219], [8.9945, 17.416921, 17.162324], [10.336414, 15.12428, 16.747501], [10.171303, 14.832018, 14.194729], [7.702331, 13.818544, 14.470875], [7.49563, 13.412525, 17.002185], [8.829616, 11.09572, 16.684121], [8.705655, 10.749255, 14.140796], [6.203565, 9.744136, 14.398988], [6.020733, 9.394201, 16.948408], [7.347739, 7.068899, 16.672613], [7.238455, 6.659854, 14.142354], [4.721926, 5.677516, 14.448898], [4.546326, 5.359388, 17.002513], [5.855667, 3.028186, 16.707745], [5.697526, 2.598012, 14.187463], [3.201165, 1.639074, 14.57793], [3.018443, 1.293796, 17.119524], [4.321449, 21.887375, 16.758677], [7.923176, 20.169265, 14.217627], [5.441079, 19.198683, 14.540062], [5.244255, 18.785152, 17.073187], [6.538062, 16.468174, 16.661739], [6.373275, 16.142816, 14.106744], [3.892242, 15.165659, 14.437521], [3.736244, 14.752425, 16.975654], [5.037235, 12.437087, 16.554186], [4.857627, 12.053455, 14.021174], [2.376552, 11.100612, 14.412524], [2.249898, 10.72148, 16.961136], [3.554446, 8.403165, 16.577396], [3.390038, 7.975068, 14.050544], [0.902543, 7.019472, 14.495872], [0.760263, 6.679665, 17.042316], [2.072568, 4.367435, 16.671632], [1.876603, 3.936057, 14.15127], [12.298139, 2.969803, 14.63659], [12.124595, 2.626106, 17.170746], [0.545171, 0.317483, 16.764944], [0.324911, 22.853271, 14.236953], [10.771014, 21.863837, 14.710643], [10.560526, 21.469754, 17.228013], [11.883559, 19.169475, 16.813566], [4.116341, 21.528874, 14.220354], [1.639556, 20.545254, 14.612053], [1.475236, 20.141636, 17.144989], [2.773113, 17.821869, 16.71139], [2.543766, 17.494245, 14.167067], [0.080902, 16.513271, 14.564734], [12.82526, 16.090669, 17.092931], [1.252131, 13.776205, 16.665826], [1.027736, 13.417057, 14.136963], [11.453051, 12.456272, 14.497909], [11.313886, 12.063463, 17.035621], [12.649936, 9.749025, 16.669309]]}}, "notes_on_the_results": {"warnings": ["In this cell BiI₃ ripples by 0.5 Å from crest to trough, in r²SCAN+rVV10. The spacing is between the faces' mean heights, and the binding is against the sheets held in that shape."]}, "run_times": ["HSE06 bands of a free sheet in our DFT code, on 6×6 k-points (8 atoms): 24 s on 16 vCPUs (AMD EPYC).", "HSE06 bands of a free sheet with spin–orbit coupling in our DFT code, on 6×6 k-points (8 atoms): 1,705 s on 16 vCPUs (AMD EPYC).", "relaxation in r²SCAN+rVV10, in our DFT code (116 atoms): 421 s on 32 vCPUs (Intel Xeon).", "single point in r²SCAN+rVV10, in our DFT code (116 atoms): 26 s on 32 vCPUs (AMD EPYC).", "single point in r²SCAN+rVV10, in our DFT code, 2 runs (48 to 68 atoms): 25 to 32 s each on 16 vCPUs (AMD EPYC)."]}